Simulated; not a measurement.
{"formula": "TmPd2In", "space_group": "Fm-3m", "property": "electron–phonon coupling and superconductivity", "method": {"name": "Harmonic phonons and their coupling to the electrons by linear response in r²SCAN, without spin–orbit coupling, and then the isotropic Eliashberg equations, with an assumed μ* of 0.13, the conventional value (arXiv:cond-mat/9604124), which we take at the phonons' root mean square energy", "program": "our DFT code", "known_error": "In our tests on 39 superconductors it gave 0.3 to 5.5 times the measured transition temperature, and typically 1.3 times, on 20 its λ was typically 1.5 times the value inferred from experiment, and a few metals that hardly superconduct, or don't, got transitions of up to 12 K, but no crystal in those tests has 4f moments."}, "notes": ["The mesh of phonons stands for a supercell 12 Å wide. The electrons' smearing of 0.4 eV, with which the phonons were calculated, can hide a weak charge-density wave. For the sums over the Fermi surface, the phonons and their coupling were interpolated onto a much denser mesh.", "The 4f moments of Tm, which would break the pairs and could remove any transition, are left out.", "Our own script gets the gap at 0 K, which is Δ and not 2Δ, from the isotropic transition by Mitrović's fit, the coherence length from that gap, and the penetration depth from λ and the plasma energy, as means over directions for a crystal without defects.", "The remaining notes are on the crystal's structure and ground state.", "Tm is calculated as trivalent, with its 4f electrons held in the core, so their moment and levels are left out. Its PAW file is pslibrary's, regenerated with an added f projector that was set by agreement with VASP."], "caution": "Some of these results are doubtful; see the notes after them.", "structure": {"cell": {"a": 6.678}, "sites": [["Tm", "4a", 0, 0, 0], ["Pd", "8c", 0.25, 0.25, 0.25], ["In", "4b", 0.5, 0.5, 0.5]], "relaxed_in": "r²SCAN", "starting_structure": "a calculated one from the Materials Project"}, "values": {"electron_phonon_coupling_lambda": 0.51, "lambda_by_the_element_that_moves": {"Tm": 0.12, "Pd": 0.31, "In": 0.08}, "three_lowest_branches_share_of_lambda_percent": 57, "most_strongly_coupled_share_of_the_zone_that_gives_half_of_lambda_percent": 37, "superconducting_temperature_without_4f_moments_K": 0.66, "superconducting_temperature_at_other_mu_star_without_4f_moments_K": {"0.10": 1.1, "0.16": 0.35}, "superconducting_temperature_anisotropic_without_4f_moments_K": 0.73, "superconducting_temperature_by_mcmillans_formula_without_4f_moments_K": 0.76, "superconducting_temperature_by_allen_and_dynes_formula_without_4f_moments_K": 0.78, "superconducting_gap_without_4f_moments_meV": 0.1, "london_penetration_depth_without_4f_moments_nm": 39, "coherence_length_without_4f_moments_nm": 1100, "sommerfeld_coefficient_with_phonon_enhancement_mJ_per_K2_per_mol_of_formula_units": 6.4, "states_of_both_spins_at_fermi_level_per_eV_per_atom": 0.45, "plasma_energy_eV": 6.2, "root_mean_square_fermi_speed_1e6_m_per_s": 0.78, "coupling_weighted_logarithmic_mean_phonon_energy_meV": 8.0, "coupling_weighted_root_mean_square_phonon_energy_meV": 9.9, "lambda_times_mean_square_phonon_energy_meV2": 50, "phonon_energy_below_which_half_of_lambda_lies_meV": 8.5, "highest_phonon_energy_meV": 19}, "ground_state": {"method": "r²SCAN", "program": "our DFT code", "energy_above_hull_meV_per_atom": 0, "magnetic_order_without_4f_moments": "none"}, "notes_on_the_results": {"notes": ["The anisotropic transition temperature is from equations that let the gap vary over the Fermi surface, and follow the density of states away from the Fermi level. At a quarter of that temperature, the middle 90% of the states at the Fermi level have gaps of 0.076 to 0.133 meV, a spread of 54% of their mean. With a transition under 1 K, that spread is unsure, and isn't among the values.", "With an eighth of the points on the mesh for the Fermi surface, λ comes out within 1%, and the transition within 0.1 K. The full mesh's density of states is within 3% of the converged one. The phonons' own mesh wasn't refined. At q = (0.5, 0.5, 0.5) in the reciprocal axes of the cell that is given, where a distortion would double the primitive cell, the phonons are merely interpolated, so an instability there could be missed.", "The remaining notes are on the crystal's structure and ground state.", "Learned potentials relaxed some other structures of this formula and put them higher, and DFT didn't calculate them, so one may still be lower."]}, "run_times": {"this_property": ["Our DFT code, r²SCAN single point (4 atoms, 5×5×5 k-mesh): 7 s on 4 vCPUs (Intel Xeon).", "Our DFT code, r²SCAN relaxation, 2 runs (4 atoms): 9 s (8×8×8 k-mesh, 3 steps) and 17 s (14×14×14 k-mesh, 2 steps) on 4 vCPUs (Intel Xeon).", "Our DFT code, r²SCAN DFPT electron–phonon coupling with its ground state, Boltzmann resistivity and Eliashberg equations (4 atoms, 432 k-points, 16-point q-mesh, 16,000-point fine k- and q-mesh): 19 min on 16 vCPUs (Intel Xeon).", "Together these used 5.0 vCPU-hours."]}}